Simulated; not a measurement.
{"reaction": "[Al(H₂O)₆]³⁺ + C₂O₄²⁻ ⇌ [Al(C₂O₄)(H₂O)₄]⁺ + 2 H₂O", "what": "Binding of C₂O₄²⁻, to give Al(III) with 1 × oxalate, at a net charge of +1", "ligand": {"name": "oxalate", "as_a_neutral_molecule": "C₂H₂O₄", "SMILES_without_its_movable_protons,_and_with_its_donors_numbered": "[O-:1]C(=[O:2])C([O-:3])=[O:4]"}, "about": "An equilibrium in water at 25 °C and infinite dilution, of the sort that decides what wet etches, cleans and polishes dissolve and keep in solution. A complex here has one central atom, and is given in its lowest form found, with whatever number of bound waters that has. Ions and ligands are crossed to fill series, so many of these species would really precipitate, polymerise or react further, or form too slowly to be seen, and none of that is considered.", "series": ["Binding of C₂O₄²⁻, to give M(III) with 1 × oxalate, at a net charge of +1", "Binding of L, with a charge of −2, to give Al(III) with 1 × L, at a net charge of +1", "Binding of C₂O₄²⁻, to give Al(III) with n × oxalate, at a net charge of +3 − 2n"], "method": {"solvent": "There are two models of the water, both inside a continuum. The fuller one gives each solute 12 explicit outer waters, beyond any that are bound to its centre. The other has no outer waters. The continuum has no hydrogen bonds, and hydrates small or highly charged ions too weakly, so without outer waters a reaction that neutralises charge is often too favourable by many powers of ten.", "structures": "The learned potential OrbMol-v2, with a cheap continuum and corrections from DFT, searched the number of bound waters, the donors, the protons' places, the shape and the conformation. The lowest forms were then relaxed in B3LYP-D4 by PySCF, in C-PCM water with SMD's radii, with def2-SVP on H to F, def2-TZVP on heavier atoms (less the main groups' f functions), and diffuse functions on N, chalcogens and halogens. They were ranked by their free energy in ωB97M-V, the main method, less 8 kJ/mol for each bound water, which is our estimate of its gain from outer waters. The lowest was given outer waters, as were any close second and any likely form with one or two more bound waters, which may last only among outer ones. The lowest of those was then taken, by that method and the potential's vibrations, or by DFT's own where those were in doubt. It's used in every method. The model with no outer waters uses the form from which that cluster was begun, which needn't be its own lowest. Except under its clusters, a species is described below as it is with no outer waters.", "outer_waters": "The learned potential searched about 250 arrangements of the outer waters on that form, and B3LYP-D4 relaxed the whole of the likeliest cluster in which the solute keeps its protons and ligands. Its vibrations are from one-sided differences of DFT's forces, less the potential's estimate of their anharmonic error. A solute X has the chemical potential of X(H₂O)₁₂, less that of (H₂O)₁₂ at a twelfth of the liquid's concentration. One minimum so stands for the liquid's many arrangements. Bound waters may come off as it relaxes, which leaves more than 12 outer ones, and those further ones are subtracted at water's own chemical potential. The solute's conformation isn't searched again among the waters, so it may keep an inner hydrogen bond that they would really open. A free ligand, or an ion with only water's ligands, usually has the mean of two or three independent searches. Any CCSD(T) value with outer waters is ωB97M-V's, plus what CCSD(T) changes in the reaction without them, in which each proton is for this counted as H₃O⁺ less H₂O. There is none if a species has another form among the waters.", "free_energies": "All methods share the terms for nuclear motion: a rigid rotor with B3LYP-D4's unscaled harmonic vibrations, from differences of its forces, with Grimme's free-rotor entropy for modes under about 100 cm⁻¹. Small imaginary wavenumbers, which waters' nearly free turns often give, count as real. The terms include the spin's multiplicity and the symmetry number, which for a complex and its clusters is that of its donors on the nearest ideal polyhedron, halved if it's chiral and its ligand isn't. A linear complex has the whole molecule's, if that is larger. Other forms, conformers and orbital degeneracy aren't counted. Solutes are at 1 mol/L, and water is the pure liquid.", "energies": "Final energies are single points by PySCF, in the def2-TZVPD basis with density fitting, in SMD's continuum of water at 25 °C, with SMD18's radii for Br and I and at least 2 Å for each metal. Elements past Kr have def2's scalar-relativistic core potentials, and there is no other relativity, no spin–orbit coupling and no counterpoise correction. The second continuum is C-PCM, with 1.2 times the van der Waals radii (1.32 Å for H, and at least 2.4 Å for metals) and no surface tensions. The values in a vacuum are on the same structures. There most ions with two or more negative charges don't bind their last electrons, which only the basis holds in. CCSD(T) is a composite estimate of its basis limit in a vacuum, with ωB97M-V's solvation energy added: Hartree–Fock in quadruple zeta, MP2's correlation extrapolated from triple and quadruple zeta (both by PySCF), and Psi4's DLPNO-CCSD(T) less its local MP2 in triple zeta, with its normal cut-offs, but for a tight one on pairs and looser ones on triples. The bases are jun-cc-pV(n+d)Z for H, B to F and Al to Cl, cc-pwCVnZ for the d block, and aug-cc-pwCVnZ less its highest diffuse shell for the heavier p block, with core potentials from Cu on. The d block's outer cores and the heavier p block's d shells are correlated, and other cores are frozen. On 14 small reactions of ours, the local approximation was 0.014 eV (0.6% of their mean size) from canonical CCSD(T) on average, and at most 0.04 eV (3%), and bound every complex a little too weakly.", "water": "With outer waters, a water molecule's chemical potential is the step from (H₂O)₁₂ to (H₂O)₁₃, by the means of about 16 searches of each. Without them, it's that of one molecule in the continuum, at 55.34 mol/L.", "properties": "Charges, spins and Wiberg's bond orders are of ωB97M-V's orbitals in SMD, in intrinsic atomic orbitals that are built on the free atoms' Hartree–Fock orbitals. The frontier levels are that calculation's too, where the lowest empty one is often a diffuse state, and the dipole is about the centre of mass.", "tests": "Of 464 species that were searched again with twice the starts, 13 came out over 14 kJ/mol lower with outer waters, which is 2.5 powers of ten in a constant, and 13 as much higher. The largest fall was 25 kJ/mol. Of 925 searches of outer waters on ions that had several, 1 ended over 25 kJ/mol above their middle one, or the lower of two. Such a stray is left out, but wouldn't be noticed in a complex with a ligand, which nearly always has only one. In 189 reactions with no outer waters, ωB97M-V/def2-QZVPPD was 2.9 kJ/mol from the main method on average (4.2% of their free energies' mean size). In 189 reactions with no outer waters, ωB97M-V by Psi4 was 0.9 kJ/mol from the main method on average (1.3% of their free energies' mean size).", "runs": "The runs below include those on rival forms, whose warnings needn't apply to the forms that are used."}, "results": [{"model": "with 12 outer waters", "equation": "[Al(H₂O)₆]³⁺ + C₂O₄²⁻ ⇌ [Al(C₂O₄)(H₂O)₄]⁺ + 2 H₂O", "known_error": "Against 553 binding constants that were measured, or follow from measured constants, ωB97M-V's values with 12 outer waters were 2.5 powers of ten off on average (50% of their mean size), with a mean error of +1.8. The other methods' average misses were: PBE0-D3(BJ) 3.3, r²SCAN-D4 2.9, CCSD(T) 2.5 (on 131). Between like-charged cases that differ only in the ion or the ligand, the 2741 changes were off by 67% of their measured mean size, and 92% of the 1754 of a power of ten or more had the right sign. Within one oxidation state, the 2708 changes were off by 67% of their measured mean size, and 92% of the 1736 of a power of ten or more had the right sign. The check of ωB97M-V, whose marks were 2 powers of ten, 50% and 85%, was missed. For the 172 with a ligand that we class, like this one, as binding by two donors, the mean error was +2.3, with a standard deviation of 1.8. For the 22 with this case's charges, the mean error was +1.6, with a standard deviation of 1.7. For the 10 with this ion, the mean error was +3.8, with a standard deviation of 4.7. For the 9 with this ligand, the mean error was +1.9, with a standard deviation of 1.5.", "scatter": "Independent searches of one solute's outer waters scatter by about 6 kJ/mol, which here is a standard deviation of about 1.3 in the value.", "log₁₀ K of binding": {"ωB97M-V": 12.1, "PBE0-D3(BJ)": 13.2, "r²SCAN-D4": 12.4, "CCSD(T)": 13.9}, "agreement": "The 4 methods agree in sign, and span 1.8, or 15% of ωB97M-V's value. They share the structures and the model of the water, whose errors aren't in that spread."}, {"model": "with no outer waters", "equation": "[Al(H₂O)₆]³⁺ + C₂O₄²⁻ ⇌ [Al(C₂O₄)(H₂O)₄]⁺ + 2 H₂O", "known_error": "Against 553 binding constants that were measured, or follow from measured constants, ωB97M-V's values with no outer waters were 9.3 powers of ten off on average (185% of their mean size), with a mean error of +9.3. The other methods' average misses were: PBE0-D3(BJ) 10.0, r²SCAN-D4 10.1, LC-ωPBE-D3(BJ) 10.4, CCSD(T) 9.1 (on 188). Between like-charged cases that differ only in the ion or the ligand, the 2741 changes were off by 121% of their measured mean size, and 93% of the 1754 of a power of ten or more had the right sign. Within one oxidation state, the 2708 changes were off by 120% of their measured mean size, and 93% of the 1736 of a power of ten or more had the right sign. The check of ωB97M-V, whose marks were 2 powers of ten, 50% and 85%, was missed. For the 172 with a ligand that we class, like this one, as binding by two donors, the mean error was +9.8, with a standard deviation of 4.6. For the 22 with this case's charges, the mean error was +14.4, with a standard deviation of 6.3. For the 10 with this ion, the mean error was +20.4, with a standard deviation of 11.9. For the 9 with this ligand, the mean error was +8.8, with a standard deviation of 1.9.", "log₁₀ K of binding": {"ωB97M-V": 23.8, "PBE0-D3(BJ)": 23.5, "r²SCAN-D4": 23.2, "LC-ωPBE-D3(BJ)": 24.0, "CCSD(T)": 25.6}, "agreement": "The 5 methods agree in sign, and span 2.4, or 10% of ωB97M-V's value. They share the structures and the model of the water, whose errors aren't in that spread.", "in_another_continuum": {"ωB97M-V in C-PCM": 35.1}}], "free_energy's_parts_kJ_per_mol": {"ωB97M-V energy in a vacuum": -2364.7, "ωB97M-V SMD solvation": 2243.5, "B3LYP-D4 nuclear motion, with spin and symmetry": -14.6, "total with no outer waters": -135.8, "ωB97M-V change to the model with outer waters": 66.5, "total with 12 outer waters": -69.3}, "species": [{"species": "[Al(H₂O)₆]³⁺", "spin": "singlet", "coordination_number": 6, "shape": "octahedral", "bonds_to_the_centre": [{"donor": "H₂O", "B3LYP-D4_lengths_Å": [1.901, 1.901, 1.902, 1.902, 1.902, 1.903], "ωB97M-V_bond_orders": [0.38, 0.38, 0.38, 0.38, 0.37, 0.38]}], "ωB97M-V_charges_e": {"Al": 1.6, "H₂O, on average": 0.23}, "most_positive_proton": {"on": "O", "ωB97M-V_charge_e": 0.462, "B3LYP-D4_bond_length_Å": 0.973}, "ωB97M-V_levels_eV": {"highest filled": -13.354, "lowest empty": 0.156}, "ωB97M-V_dipole_D": 2.11, "ωB97M-V_SMD_solvation_energy_kJ_per_mol": -1971.8, "CCSD_T1_diagnostic": 0.008, "B3LYP-D4_zero_point_energy_kJ_per_mol": 400.5, "B3LYP-D4_symmetric_stretch_of_the_bonds_to_the_centre_cm⁻¹": 475, "symmetry_number": 24, "searched": {"relaxations by the learned potential": 264, "constitutions ranked by DFT": 7, "forms that DFT began to relax": 2}, "its_clusters_with_outer_waters": [{"hydrogen_bonds_given_to_the_outer_waters": 12, "hydrogen_bonds_taken_from_them": 1, "ωB97M-V_charge_on_them_e": 1.05, "B3LYP-D4_bonds_to_the_centre_Å": {"H₂O": [1.897, 1.899, 1.904, 1.906, 1.91, 1.936]}, "ωB97M-V_chemical_potential_less_that_with_no_outer_waters_kJ_per_mol": -100.9}, {"hydrogen_bonds_given_to_the_outer_waters": 12, "hydrogen_bonds_taken_from_them": 1, "ωB97M-V_charge_on_them_e": 1.06, "B3LYP-D4_bonds_to_the_centre_Å": {"H₂O": [1.897, 1.903, 1.908, 1.912, 1.913, 1.917]}, "ωB97M-V_chemical_potential_less_that_with_no_outer_waters_kJ_per_mol": -102.1}, {"hydrogen_bonds_given_to_the_outer_waters": 12, "hydrogen_bonds_taken_from_them": 1, "ωB97M-V_charge_on_them_e": 1.04, "B3LYP-D4_bonds_to_the_centre_Å": {"H₂O": [1.903, 1.906, 1.907, 1.907, 1.916, 1.925]}, "ωB97M-V_chemical_potential_less_that_with_no_outer_waters_kJ_per_mol": -100.4}]}, {"species": "C₂O₄²⁻", "spin": "singlet", "ωB97M-V_most_negative_donor's_charge_e": -0.78, "ωB97M-V_levels_eV": {"highest filled": -8.676, "lowest empty": 1.176}, "ωB97M-V_dipole_D": 0.0, "ωB97M-V_SMD_solvation_energy_kJ_per_mol": -932.7, "CCSD_T1_diagnostic": 0.0196, "B3LYP-D4_zero_point_energy_kJ_per_mol": 61.3, "symmetry_number": 4, "searched": {"relaxations by the learned potential": 176, "constitutions ranked by DFT": 1, "forms that DFT began to relax": 2}, "its_clusters_with_outer_waters": [{"hydrogen_bonds_given_to_the_outer_waters": 0, "hydrogen_bonds_taken_from_them": 8, "ωB97M-V_charge_on_them_e": -0.58, "ωB97M-V_chemical_potential_less_that_with_no_outer_waters_kJ_per_mol": -24.8}, {"hydrogen_bonds_given_to_the_outer_waters": 0, "hydrogen_bonds_taken_from_them": 8, "ωB97M-V_charge_on_them_e": -0.53, "ωB97M-V_chemical_potential_less_that_with_no_outer_waters_kJ_per_mol": -19.6}, {"hydrogen_bonds_given_to_the_outer_waters": 0, "hydrogen_bonds_taken_from_them": 8, "ωB97M-V_charge_on_them_e": -0.59, "ωB97M-V_chemical_potential_less_that_with_no_outer_waters_kJ_per_mol": -25.5}]}, {"species": "[Al(C₂O₄)(H₂O)₄]⁺", "spin": "singlet", "coordination_number": 6, "shape": "octahedral", "opposite_each_other": ["H₂O and H₂O", "H₂O and carboxyl O of C₂O₄", "H₂O and carboxyl O of C₂O₄"], "bonds_to_the_centre": [{"donor": "carboxyl O of C₂O₄", "B3LYP-D4_lengths_Å": [1.859, 1.87], "ωB97M-V_bond_orders": [0.42, 0.41]}, {"donor": "H₂O", "B3LYP-D4_lengths_Å": [1.907, 1.92, 1.938, 1.941], "ωB97M-V_bond_orders": [0.37, 0.36, 0.35, 0.35]}], "ωB97M-V_charges_e": {"Al": 1.54, "C₂O₄": -1.43, "H₂O, on average": 0.22}, "most_positive_proton": {"on": "O", "ωB97M-V_charge_e": 0.46, "B3LYP-D4_bond_length_Å": 0.973}, "ωB97M-V_levels_eV": {"highest filled": -10.187, "lowest empty": 0.379}, "ωB97M-V_dipole_D": 30.19, "ωB97M-V_SMD_solvation_energy_kJ_per_mol": -599.4, "CCSD_T1_diagnostic": 0.0136, "B3LYP-D4_zero_point_energy_kJ_per_mol": 339.6, "symmetry_number": 2, "searched": {"relaxations by the learned potential": 660, "constitutions ranked by DFT": 58, "forms that DFT began to relax": 9}, "B3LYP-D4_harmonic_wavenumbers_cm⁻¹": "74 74 128 156 170 178 184 190 215 228 231 244 269 276 302 315 328 345 351 358 384 398 489 499 504 522 598 605 710 724 738 745 809 853 916 1290 1390 1590 1591 1592 1607 1726 1743 3729 3731 3732 3736 3799 3802 3803 3805", "B3LYP-D4_atoms_Å": "Al 0.000 0.000 0.000; O -1.428 -0.189 -1.192; C -2.598 -0.003 -0.674; O -3.670 -0.081 -1.258; C -2.518 0.347 0.849; O -1.295 0.375 1.279; O -3.520 0.561 1.514; O 0.201 1.884 -0.406; O 1.449 0.199 1.243; O 1.207 -0.383 -1.426; O -0.040 -1.882 0.472; H -0.047 2.546 0.262; H 0.997 2.212 -0.857; H 1.936 -0.566 1.595; H 2.063 0.952 1.206; H 2.115 -0.685 -1.254; H 0.892 -0.826 -2.232; H 0.714 -2.467 0.283; H -0.400 -2.144 1.337", "its_clusters_with_outer_waters": [{"hydrogen_bonds_given_to_the_outer_waters": 8, "hydrogen_bonds_taken_from_them": 3, "ωB97M-V_charge_on_them_e": 0.57, "B3LYP-D4_bonds_to_the_centre_Å": {"carboxyl O of C₂O₄": [1.894, 1.907], "H₂O": [1.863, 1.893, 1.924, 1.944]}, "ωB97M-V_chemical_potential_less_that_with_no_outer_waters_kJ_per_mol": -76.0}], "the_first_cluster's_B3LYP-D4_atoms_Å": "Al 0.000 0.000 0.000; O -1.690 -0.293 -0.803; C -2.716 -0.128 -0.058; O -3.890 -0.218 -0.419; C -2.326 0.213 1.413; O -1.052 0.362 1.549; O -3.163 0.302 2.307; O -0.062 1.865 -0.471; O 1.629 0.350 0.898; O 0.786 -0.430 -1.634; O 0.084 -1.853 0.582; H 0.017 2.516 0.285; H 0.570 2.171 -1.178; H 1.994 -0.279 1.580; H 2.383 0.754 0.384; H 1.727 -0.768 -1.750; H 0.231 -0.604 -2.443; H 0.942 -2.320 0.406; H -0.098 -2.000 1.549; O 0.154 3.579 1.566; H 0.984 4.078 1.514; H 0.240 3.017 2.373; O 1.702 2.604 -2.341; H 1.416 2.184 -3.198; H 1.768 3.554 -2.517; O 3.267 -1.231 -1.714; H 3.608 -0.389 -1.345; H 3.194 -1.844 -0.947; O 2.436 -1.415 2.731; H 2.996 -1.163 3.481; H 1.569 -1.709 3.105; O 0.146 1.695 3.619; H -0.260 1.130 2.921; H 1.033 1.327 3.749; O -3.462 -0.614 -3.279; H -3.671 -0.462 -2.332; H -3.957 0.067 -3.759; O 3.501 1.360 -0.694; H 4.203 1.949 -0.381; H 2.960 1.881 -1.338; O 2.598 -2.869 0.413; H 2.776 -2.492 1.305; H 2.803 -3.814 0.472; O -0.756 -0.708 -3.795; H -0.645 -1.510 -4.327; H -1.728 -0.644 -3.602; O -1.705 -0.438 4.632; H -1.084 0.309 4.708; H -2.317 -0.148 3.920; O -0.129 -2.196 3.252; H -0.721 -1.591 3.775; H -0.296 -3.090 3.587; O 0.878 1.383 -4.602; H 0.427 1.971 -5.227; H 0.221 0.683 -4.382"}], "run_times": ["a search by a learned potential (OrbMol-v2, with a cheap continuum), with single points by B3LYP-D4 in C-PCM water in PySCF, 3 runs (3 to 22 atoms): 18 to 154 s each on 8 vCPUs (AMD EPYC).", "relaxation of the likeliest forms by B3LYP-D4 in C-PCM water, in PySCF, 3 runs (19 to 22 atoms): 174 to 797 s each on 8 vCPUs (AMD EPYC, Intel Xeon).", "a search by a learned potential (OrbMol-v2, with a cheap continuum), with single points and forces by B3LYP-D4 in C-PCM water in PySCF (22 atoms): 209 s on 8 vCPUs (AMD EPYC).", "relaxation of the likeliest forms by B3LYP-D4 in C-PCM water, in PySCF, 2 runs (3 to 6 atoms): 17 to 27 s each on 4 vCPUs (AMD EPYC).", "vibrations by B3LYP-D4 in C-PCM water, in PySCF, 2 runs (3 to 6 atoms): 5 to 36 s each on 4 vCPUs (AMD EPYC).", "def2-TZVPD single points in PySCF, in four functionals in SMD water, and in ωB97M-V also in C-PCM and a vacuum, 8 runs (3 to 19 atoms): 11 to 787 s each on 4 vCPUs (AMD EPYC).", "vibrations by B3LYP-D4 in C-PCM water, in PySCF, 3 runs (19 atoms): 289 to 362 s each on 16 vCPUs (AMD EPYC).", "a search of outer waters by a learned potential (OrbMol-v2, with a cheap continuum), 7 runs (42 to 55 atoms): 415 to 1,568 s each on 32 vCPUs (AMD EPYC, Intel Xeon).", "relaxation with outer waters by B3LYP-D4 in C-PCM water, in PySCF, 7 runs (42 to 55 atoms): 591 to 2,362 s each on 16 vCPUs (AMD EPYC, Intel Xeon).", "vibrations with outer waters by B3LYP-D4 in C-PCM water, in PySCF, 11 runs (42 to 55 atoms): 1,340 to 2,583 s each on 32 vCPUs (AMD EPYC, Intel Xeon).", "def2-TZVPD single points in PySCF, in three functionals in SMD water, 6 runs (42 to 55 atoms): 539 to 2,255 s each on 16 vCPUs (AMD EPYC).", "a search by a learned potential (OrbMol-v2, with a cheap continuum), with single points by B3LYP-D4 in C-PCM water in PySCF (22 atoms): 293 s on 16 vCPUs (AMD EPYC).", "a search by a learned potential (OrbMol-v2, with a cheap continuum), with single points and forces by B3LYP-D4 in C-PCM water in PySCF, 2 runs (22 atoms): 340 to 493 s each on 16 vCPUs (AMD EPYC, Intel Xeon).", "def2-TZVPD single points in PySCF, in three functionals in SMD water (55 atoms): 733 s on 32 vCPUs (AMD EPYC)."]}